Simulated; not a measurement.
{"formula": "CoPdBr4", "space_group": "C2/c", "property": "orbital make-up of the electronic states", "method": {"name": "r²SCAN+U+rVV10 (U = 2.3 eV on Co), with Löwdin's projections of the states", "program": "our DFT code", "known_error": "In our tests on eleven compounds of Cr to Ni, VASP's U, which acts on other orbitals than our DFT code's, gave the d states 1 to 9 points more of the valence edge, in one made the lowest empty state another band's, and moved the d states' centre up by up to 0.4 eV and the anion's p down by up to 0.6 in the five where those were compared, while another choice of orbitals often changes a share by 10 to 60% of itself."}, "notes": ["Our DFT code projects the states on free atoms' orbitals, made orthogonal by Löwdin's method, and our own script averages over energy, so counts and shares are approximate.", "A shell's centre is the mean energy of the middle 80% of its filled states, over all its element's atoms, and its marks are the means around their 10% and 90% points. Its count includes its share of the bonds, so a formally empty shell has one too.", "Energies are from the valence-band top, and states are counted down to −12 eV, or −17 for Br 4p. A shell may have gaps between its marks, so its centre is a mean and needn't be a level. Weight in a distant band can pull a mark far out, and the centre too.", "The U lowers the filled states of the shell that it acts on and raises the empty ones, so these figures depend on its size.", "The shares of the highest filled and the lowest empty state are means over any states that are degenerate with them. Those within 0.3 eV can differ, since a flatter band nearby can outweigh that state.", "The rest of the states lies in shells that aren't named, such as most elements' outer s, or in no orbital, as between the atoms. Most metals' empty p shells aren't projected on, so their neighbours' counts and shares take in part of that weight.", "These states are calculated without spin–orbit coupling, which would split Br 4p.", "The remaining notes are on the crystal's structure and ground state.", "In our tests on five chlorides and bromides, the gap in r²SCAN with a U was up to 1.5 eV too narrow.", "r²SCAN+U+rVV10 can choose the wrong magnetic order, or give one to a crystal that really has none."], "caution": "The crystal's structure or ground state is in some doubt; see the notes after the results.", "values": {"filled_shells": {"Co 3d": {"electrons_per_atom": 7.3, "centre_eV": -3.88, "lower_mark_eV": -5.5, "upper_mark_eV": -1.5}, "Pd 4d": {"electrons_per_atom": 8.9, "centre_eV": -1.83, "lower_mark_eV": -4.4, "upper_mark_eV": -0.3}, "Br 4p": {"electrons_per_atom": 5.4, "centre_eV": -2.67, "lower_mark_eV": -4.8, "upper_mark_eV": -0.7}}, "shares_within_0.3_eV_of_the_valence_band_top_percent": {"Pd 4d": 49, "Br 4p": 44, "Co 3d": 3, "the rest": 3}, "shares_within_0.3_eV_of_the_conduction_band_bottom_percent": {"Br 4p": 52, "Pd 4d": 42, "Co 3d": 2, "the rest": 5}, "shares_of_the_highest_filled_state_percent": {"Pd 4d": 49, "Br 4p": 45, "Co 3d": 3, "the rest": 3}, "shares_of_the_lowest_empty_state_percent": {"Br 4p": 49, "Pd 4d": 44, "Co 3d": 3, "the rest": 5}}, "structure": {"cell": {"a": 7.139, "b": 14.398, "c": 6.979, "beta": 119.56}, "sites": [["Co", "4e", 0, 0.063, 0.25], ["Pd", "4e", 0, 0.5592, 0.25], ["Br", "8f", 0.2331, 0.0617, 0.6963], ["Br", "8f", 0.2483, 0.1796, 0.226]], "relaxed_in": "r²SCAN+U+rVV10 (U = 2.3 eV on Co)", "starting_structure": "a calculated one from the Alexandria database"}, "ground_state": {"method": "r²SCAN+U+rVV10", "program": "our DFT code", "energy_above_hull_meV_per_atom": 36, "magnetic_order": "antiferromagnetic"}, "notes_on_the_results": {"notes": ["The remaining notes are on the crystal's structure and ground state.", "The electrons with a U may settle in several states, and this is the lowest that a search found in this cell."]}, "run_times": {"this_property": ["Our DFT code, r²SCAN+U+rVV10 single point with density of states (24 atoms, 48 k-points, 320-point k-mesh for the density of states, spin-polarised): 4.2 min on 16 vCPUs (Intel Xeon)."]}}